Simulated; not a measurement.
{"formula": "Na2NiH6", "space_group": "Fm-3m", "property": "electronic permittivity and Born charges", "method": {"name": "HSE06 perturbation theory, with the ions held, on the structure from r²SCAN", "program": "dft", "known_error": "In our tests of HSE06 on 19 crystals without moments, the electronic permittivity was typically 2% from the measured one, and at worst 35% too low."}, "notes": ["The indices and the reflectance, at normal incidence, hold well below the gap and above the vibrations, and the polarisability is by Clausius and Mossotti's relation.", "Tensors have x along a and y in the plane of a and b, and a Born tensor is that of the atom at its site's listed position, with a row for each direction of the field.", "The structure's stability wasn't tested in HSE06.", "The remaining notes are on the crystal's structure and ground state.", "The gap in r²SCAN is typically 20 to 30% too narrow, by our tests."], "values": {"electronic_permittivity": 3.14, "refractive_index": 1.77, "principal_refractive_indices": [1.773, 1.773, 1.773], "birefringence": 0.0, "reflectance_below_the_gap": 0.078, "electronic_polarisability_Å3_per_formula_unit": 8.65, "electronic_permittivity_tensor": [[3.14, 0, 0], [0, 3.14, 0], [0, 0, 3.14]], "born_charges_e": [{"site": "Na", "mean": 1.03}, {"site": "Ni", "mean": -0.41}, {"site": "H", "mean": -0.27, "tensor": [[-0.91, 0, 0], [0, 0.04, 0], [0, 0, 0.04]]}]}, "structure": {"cell": {"a": 7.034}, "sites": [["Na", "8c", 0.25, 0.25, 0.25], ["Ni", "4a", 0, 0, 0], ["H", "24e", 0.2118, 0, 0]], "relaxed_in": "r²SCAN", "starting_structure": "a calculated one from the Alexandria database"}, "ground_state": {"method": "r²SCAN", "program": "dft", "energy_above_hull_meV_per_atom": 0, "magnetic_order": "none"}, "run_times": {"this_property": ["HSE06 single point (9 atoms, 3×3×3 k-mesh): 8 s on 16 vCPUs (AMD EPYC).", "HSE06 DFPT permittivity and Born charges with their ground state (9 atoms, 3×3×3 k-mesh, 4×4×4 k-mesh for the field's response in a reduced basis, 3×3×3 k-mesh for the exact exchange in that response): 46 s on 16 vCPUs (AMD EPYC).", "Together these used 14 vCPU-minutes."]}}